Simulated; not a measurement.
{"step": "CH3CH2OH* → CH3CH2O* + H*", "covered_by": "CO*, 10 in the cell, or 9.9 a nm²", "face": "Rh(111)", "about": "Part of a network of reactions for the thermal atomic layer deposition of Rh on itself. The slab was cut from the crystal at rev-vdW-DF2's lattice (a = 3.811 Å), and is 6.6 Å thick, with its lowest 50% of atoms held. In rev-vdW-DF2's tests of this slab with Cl, CO and an adatom, a finer k-mesh than the energies' moved an energy of adsorption by up to 0.01 eV (0.6%), a wider cell (where the site was the same) by 0.04 eV (2.1%), and more held layers by 0.06 eV (3.0%), where the percentages are of those energies' mean size. The clean slab has no moment in rev-vdW-DF2, but r²SCAN+rVV10 has a magnetic state that is 3 meV an atom lower, which isn't used.", "method": "Plane-wave PAW DFT in our DFT code. rev-vdW-DF2 made the structures and vibrations, from starts that learned potentials proposed, and r²SCAN+rVV10, optB88-vdW and RPBE are single points on those structures. optB88-vdW is close kin to rev-vdW-DF2, so their agreement shows little. RPBE has no dispersion, so it binds large fragments too weakly, to the slab and to each other. A star marks what is adsorbed. Energies are electronic, with no zero-point energy unless they say so. PET-MAD ran with D3 dispersion. The slab is Rh64, with its lowest 32 atoms held, in a cell of 1.01 nm² by 25 Å, with a dipole correction. Its k-mesh is 2×2 shifted for structures and 3×3 shifted for energies, which are extrapolated from a Gaussian smearing of 0.2 eV. Each energy had a search for lower electronic states. rev-vdW-DF2's also tested for a magnet, and the other methods have spin only where it found one. In a bond or a structure the slab's atoms are marked (s) and the layer's (l), and z is from the slab's highest atom under the layer alone. Atoms count as bonded within 1.22 times the sum of their covalent radii plus 0.1 Å, and hollows of different stacking aren't told apart. Wavenumbers are with the slab held still, so by the reduced mass the stretch of a bond to one of its atoms is too low, by up to about half where that atom is much the lighter. The layer is held still too, so the stretch of a heavy atom's bond to one of its light atoms can be several times too low. The layer's copies are spectators, and whatever the equation names is added to them. Every structure has that same count, which stay whole on the slab but are arranged anew, and its energy is taken against the layer alone, as its own search arranged it, which needn't be the lowest way. What is added can squeeze the spectators into the rest of a small cell, which can cost more than on a wide face at this coverage. Only a metal atom that is added, bare or in a complex, may bond to spectators, and not if one of its ligands is their like. Any other bond to one counts as another species, and so as another step. Whether such a layer would form, or last at a process's temperature, isn't tested here. Each reactant and product is at its lowest found, in a cell of its own with the whole layer.", "the_layer_alone_in_rev-vdW-DF2": {"copies_by_their_bonds": {"C to 3 Rh": 6, "C to 2 Rh": 2, "C to 1 Rh": 2}}, "search": "The learned potential PET-MAD began 18 scans and 40 guesses with the bonds half made, tried tops in 64 further arrangements of the spectators, and refined the lowest. DFT tried 3 of its lowest paths, and a lower one may exist. Moves between sites, of the spectators too, are taken to be faster than the step.", "known_errors": ["Against 15 barriers of small molecules on Ru, Rh, Ir and NiAl, derived from measurements (three are those of functionals that match molecular beams, one of them RPBE), the mean absolute error was 0.41 eV (46% of the mean size) in rev-vdW-DF2, 0.50 (55%) in r²SCAN+rVV10, 0.35 (39%) in optB88-vdW and 0.16 (18%) in RPBE. On average rev-vdW-DF2 put the 7 from the gas 0.56 eV (77%) too low, the 5 splittings on the surface 0.29 eV (31%) too low and the 3 recombinations 0.28 eV (22%) too high. In rev-vdW-DF2, 29 differences between them of over 0.2 eV (0.87 on average) were 58% off, and 86% had the right sign. So rev-vdW-DF2 missed our pass mark (0.2 eV and 25%, with differences under 50% off and 85% right in sign). RPBE met it. Trends between faces are barely tested. No measured case had a halogen, a precursor or a large ligand, or was on Mo or a silicide.", "That check is of clean faces. Among spectators only two values were checked, water's binding among O on Ru and CO's barrier to burning among O on Rh (with 0.44 of a layer, against the measured 0.5), and the mean absolute error was 0.18 eV (20% of the mean size) in rev-vdW-DF2, 0.33 (37%) in r²SCAN+rVV10, 0.18 (21%) in optB88-vdW and 0.27 (30%) in RPBE. These are too few for a pass.", "A lower arrangement may exist. A fragment that is no step's reactant has seldom had such a start.", "Of 161 random states and tops on covered faces, a search twice as long from another seed found one lower by over 0.1 eV for 29 (18%), by 1.12 eV at most, and only a higher one for 25. It found one for 1 of the 2 that had none.", "In 14 random cases with no spin in the narrower cells, VASP's r²SCAN+rVV10 gave the saddles' heights over their two ends within 0.008 eV of this program's on average (1.0% of their mean size), and 0.04 eV at worst."], "outcome": "The top is a saddle that was converged on DFT's forces, with a negative curvature along its mode. DFT relaxations from its two sides gave the structures before and after it. Those could stop at 0.05 eV/Å, so either may be a shelf and no true minimum.", "top_above_the_reactants_eV": {"covered": {"rev-vdW-DF2": 1.32, "r²SCAN+rVV10": 1.44, "optB88-vdW": 1.32, "RPBE": 1.44, "range": "0.12 eV, 9% of their mean size (0.12 eV without RPBE)"}, "clean": {"rev-vdW-DF2": 0.8, "r²SCAN+rVV10": 0.84, "optB88-vdW": 0.85, "RPBE": 0.95}}, "top_above_the_free_molecule_eV": {"covered": {"rev-vdW-DF2": 0.56, "r²SCAN+rVV10": 0.41, "optB88-vdW": 0.48, "RPBE": 1.98, "range": "1.57 eV, 183% of their mean size (0.15 eV without RPBE)", "signs": "agree"}, "clean": {"rev-vdW-DF2": 0.05, "r²SCAN+rVV10": -0.1, "optB88-vdW": 0.04, "RPBE": 1.0}}, "top_above_the_products_eV": {"covered": {"rev-vdW-DF2": 0.8, "r²SCAN+rVV10": 1.07, "optB88-vdW": 0.87, "RPBE": 0.68, "range": "0.39 eV, 46% of their mean size (0.27 eV without RPBE)"}, "clean": {"rev-vdW-DF2": 1.04, "r²SCAN+rVV10": 1.19, "optB88-vdW": 1.04, "RPBE": 0.97}}, "reaction_energy_eV": {"covered": {"rev-vdW-DF2": 0.53, "r²SCAN+rVV10": 0.37, "optB88-vdW": 0.45, "RPBE": 0.76, "range": "0.39 eV, 74% of their mean size (0.16 eV without RPBE)", "signs": "agree"}, "clean": {"rev-vdW-DF2": -0.24, "r²SCAN+rVV10": -0.34, "optB88-vdW": -0.19, "RPBE": -0.02}}, "rise_of_the_top_from_the_clean_face_eV": {"rev-vdW-DF2": 0.51, "r²SCAN+rVV10": 0.52, "optB88-vdW": 0.44, "RPBE": 0.98, "range": "0.54 eV, 88% of their mean size (0.08 eV without RPBE)", "signs": "agree"}, "rates": {"about": "By transition-state theory, at kT/h over the highest in free energy of the top and the two sides, with no tunnelling, diffusion or count of equivalent paths. Where two fragments meet, a constant is per site, and is to be multiplied by both coverages. The adsorbate's atoms vibrate harmonically on a rigid slab, with imaginary modes and those under 50 cm⁻¹ raised to that, which understates the entropy of what is loosely bound. They leave out the layer's own vibrations and the entropy of its arrangements.", "°C": [200, 300, 400], "forward": {"rev-vdW-DF2_zero_point_change_to_the_top_eV": -0.23, "rev-vdW-DF2_prefactor_over_the_top_at_300_°C_per_s": "7.2e+12", "log10_rate_constant_per_s": {"rev-vdW-DF2": [1.1, 3.2, 4.7], "r²SCAN+rVV10": [-0.1, 2.2, 3.9], "optB88-vdW": [1.2, 3.3, 4.8], "RPBE": [-0.1, 2.2, 3.8], "range": [1.3, 1.1, 1.0], "range_without_RPBE": [1.3, 1.1, 0.9]}}, "backward": {"rev-vdW-DF2_zero_point_change_to_the_top_eV": -0.08, "rev-vdW-DF2_prefactor_over_the_top_at_300_°C_per_s": "3.0e+13", "log10_rate_constant_per_s": {"rev-vdW-DF2": [5.8, 7.2, 8.2], "r²SCAN+rVV10": [2.9, 4.8, 6.2], "optB88-vdW": [5.1, 6.6, 7.7], "RPBE": [7.0, 8.2, 9.1], "range": [4.1, 3.4, 2.9], "range_without_RPBE": [2.9, 2.4, 2.0]}}, "from_the_gas": {"about": "Of an ideal gas that is trapped at every collision, and then either leaves or takes this step, on 15 sites a nm². It assumes a free way to where the path begins, which may be a ready hole in the layer, so the real chance may be orders of magnitude lower.", "collisions_per_site_and_s_at_10_Pa": [12000.0, 11000.0, 10000.0], "log10_chance_per_collision_if_the_way_in_is_free": {"rev-vdW-DF2": [-8.9, -8.0, -7.4], "r²SCAN+rVV10": [-7.4, -6.8, -6.3], "optB88-vdW": [-8.1, -7.3, -6.8], "RPBE": [-24.1, -20.6, -18.0], "range": [16.7, 13.8, 11.7], "range_without_RPBE": [1.5, 1.2, 1.1]}}}, "in_rev-vdW-DF2": {"apart": {"CH3CH2OH*": "O to 1 Rh", "CH3CH2O*": "O to 3 Rh", "H*": "H to 3 Rh"}, "along_the_path": {"before": {"eV_against_the_top_on_the_structures_mesh": -1.23, "parting_O8–H9_Å": 0.98, "bonded": "O to 1 Rh"}, "top": {"eV_against_the_top_on_the_structures_mesh": 0.0, "parting_O8–H9_Å": 1.6, "bonded": "O to 1 Rh; H to 1 Rh"}, "after": {"eV_against_the_top_on_the_structures_mesh": -0.43, "parting_O8–H9_Å": 2.7, "bonded": "O to 1 Rh; H to 3 Rh"}}, "at_the_top": {"bonds_to_the_slab_Å": {"O8–Rh(s)": [2.02], "H9–Rh(s)": [1.7]}, "own_bonds_Å": {"C1–H2": 1.1, "C1–H3": 1.09, "C1–H4": 1.1, "C1–C5": 1.52, "C5–H6": 1.1, "C5–H7": 1.1, "C5–O8": 1.43}, "bader_charge_e": -0.12, "bader_charges_e": {"C1": 0.03, "H2": 0.01, "H3": 0.03, "H4": 0.02, "C5": 0.45, "H6": 0.06, "H7": 0.06, "O8": -0.9, "H9": 0.12}, "work_function_eV": {"the_layer_alone": 7.07, "with_it": 6.46}, "wavenumbers_cm-1": "725i 71 127 144 184 203 238 255 508 517 775 855 966 1050 1080 1137 1236 1314 1347 1410 1423 1447 2933 2955 3016 3020 3062", "to_the_nearest_spectators_Å": ["H6–O(l) 2.16", "H7–O(l) 2.47", "H9–C(l) 2.48"], "structure_Å": "C1 0.00 0.00 4.14; H2 0.54 -0.93 3.89; H3 -1.07 -0.22 4.24; H4 0.38 0.37 5.10; C5 0.25 1.07 3.09; H6 1.31 1.35 3.07; H7 -0.34 1.98 3.29; O8 -0.16 0.58 1.81; H9 0.33 -0.79 1.15; Rh(s) 0.07 1.15 -0.12; Rh(s) 1.41 -1.18 -0.11; O(l) 2.82 2.80 2.52; O(l) 0.07 4.29 2.51; C(l) 2.78 -0.38 1.30"}}, "notes": ["In RPBE the reactant lies above the free molecule at this structure, so barriers and rates from that state mean little there."], "run_times": ["a search for a fragment's layers with the learned potential PET-MAD (104 atoms): 1,546 s on 16 vCPUs (AMD EPYC).", "anneals by molecular dynamics, and relaxations with a learned potential, and not DFT (84 atoms): 80 s on one shared H100.", "relaxations with a learned potential, and not DFT (84 atoms): 2 s on one shared H100.", "rev-vdW-DF2 relaxation of a slab in our DFT code, 4 runs (84 atoms): 51 to 101 s each on 16 vCPUs (AMD EPYC).", "rev-vdW-DF2 single point on a slab in our DFT code, with a search for lower electronic states, 3 runs (84 to 93 atoms): 80 to 720 s each on 16 vCPUs (AMD EPYC, Intel Xeon).", "a search for a fragment's poses with the learned potential PET-MAD (73 atoms): 533 s on 16 vCPUs (AMD EPYC).", "a search for a step's saddles with the learned potential PET-MAD, 2 runs (73 to 93 atoms): 590 to 2,286 s each on 16 vCPUs (AMD EPYC, Intel Xeon).", "a search for a fragment's poses among spectators with the learned potential PET-MAD (93 atoms): 644 s on 16 vCPUs (Intel Xeon).", "rev-vdW-DF2 search for a saddle and its ends in our DFT code, with the learned potential PET-MAD choosing the steps (93 atoms): 1,588 s on 16 vCPUs (Intel Xeon).", "r²SCAN+rVV10 single point on a slab in our DFT code, with a search for lower electronic states, 2 runs (84 to 93 atoms): 171 to 277 s each on 16 vCPUs (AMD EPYC, Intel Xeon).", "optB88-vdW single point on a slab in our DFT code, with a search for lower electronic states, 2 runs (84 to 93 atoms): 48 to 77 s each on 16 vCPUs (AMD EPYC).", "RPBE single point on a slab in our DFT code, with a search for lower electronic states, 2 runs (84 to 93 atoms): 43 to 50 s each on 16 vCPUs (AMD EPYC).", "rev-vdW-DF2 force constants of an adsorbate by finite differences in our DFT code, 2 runs (93 atoms): 418 to 2,122 s each on 16 vCPUs (AMD EPYC, Intel Xeon)."]}